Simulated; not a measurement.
{"series": "The step along [3-31] between (110) terraces, on the (3 2 -3) faces of C11b crystals", "what_changes": "the crystal", "about": "These values are gathered from the members' own records, and the series may have further members that aren't given here. A pair of members is compared in the methods that have both. The methods disagree on it if two put it in opposite orders, each by more than any stated margin, and it's otherwise too close to tell if one is within that margin. Signs are counted likewise. A percentage is null where the mean size is within the margin. Agreement between methods doesn't show that they're right.", "quantities": [{"quantity": "the step's energy, in meV/Å", "methods_and_checks": ["Single points in VASP on PBEsol's structures, each stretched to the method's own bulk lattice, at 0 K and with no reconstruction. The slabs are about 18 Å thick, with 0.3 eV of smearing. The method missed our check against 13 measured step energies: r²SCAN+rVV10 was within 20% on Cu, Ag, Pt and Pb, but far off on TiN(111) and Nb(110). Its dipoles were 28% and 76% under two measured ones."], "members": [{"member": "MoSi₂", "r²SCAN+rVV10": 153.6, "PBEsol": 156.0, "RPBE": 119.8, "LDA": 159.5}, {"member": "WSi₂", "r²SCAN+rVV10": 149.2, "PBEsol": 148.6, "RPBE": 113.5, "LDA": 151.3}], "agreement": {"margin": 3.0, "all methods": {"on_each_member's_sign": {"agree": 2, "disagree": 0}, "on_each_pair's_order": {"agree": 1, "disagree": 0}}, "PBEsol against r²SCAN+rVV10": {"on_each_member's_sign": {"agree": 2, "disagree": 0}, "on_each_pair's_order": {"agree": 1, "disagree": 0}, "mean_difference": 0.9, "mean_absolute_difference_as_percent_of_the_mean_size": 1.0, "mean_absolute_difference_in_changes_between_members_as_percent_of_their_mean_size": 68.2}, "RPBE against r²SCAN+rVV10": {"on_each_member's_sign": {"agree": 2, "disagree": 0}, "on_each_pair's_order": {"agree": 1, "disagree": 0}, "mean_difference": -34.7, "mean_absolute_difference_as_percent_of_the_mean_size": 23.0, "mean_absolute_difference_in_changes_between_members_as_percent_of_their_mean_size": 43.2}, "LDA against r²SCAN+rVV10": {"on_each_member's_sign": {"agree": 2, "disagree": 0}, "on_each_pair's_order": {"agree": 1, "disagree": 0}, "mean_difference": 4.0, "mean_absolute_difference_as_percent_of_the_mean_size": 2.6, "mean_absolute_difference_in_changes_between_members_as_percent_of_their_mean_size": 86.4}}}, {"quantity": "the step's dipole, in debye for each period", "methods_and_checks": ["Single points in VASP on PBEsol's structures, each stretched to the method's own bulk lattice, at 0 K and with no reconstruction. The slabs are about 18 Å thick, with 0.3 eV of smearing. The method missed our check against 13 measured step energies: r²SCAN+rVV10 was within 20% on Cu, Ag, Pt and Pb, but far off on TiN(111) and Nb(110). Its dipoles were 28% and 76% under two measured ones."], "members": [{"member": "MoSi₂", "r²SCAN+rVV10": -0.121, "PBEsol": -0.047, "RPBE": -0.082, "LDA": -0.048}, {"member": "WSi₂", "r²SCAN+rVV10": -0.153, "PBEsol": -0.058, "RPBE": -0.088, "LDA": -0.055}], "agreement": {"margin": 0.02, "all methods": {"on_each_member's_sign": {"agree": 2, "disagree": 0}, "on_each_pair's_order": {"agree": 0, "disagree": 0, "too_close_to_tell": 1}}, "PBEsol against r²SCAN+rVV10": {"on_each_member's_sign": {"agree": 2, "disagree": 0}, "on_each_pair's_order": {"agree": 0, "disagree": 0, "too_close_to_tell": 1}, "mean_difference": 0.0845, "mean_absolute_difference_as_percent_of_the_mean_size": 61.7, "mean_absolute_difference_in_changes_between_members_as_percent_of_their_mean_size": 65.6}, "RPBE against r²SCAN+rVV10": {"on_each_member's_sign": {"agree": 2, "disagree": 0}, "on_each_pair's_order": {"agree": 0, "disagree": 0, "too_close_to_tell": 1}, "mean_difference": 0.052, "mean_absolute_difference_as_percent_of_the_mean_size": 38.0, "mean_absolute_difference_in_changes_between_members_as_percent_of_their_mean_size": 81.3}, "LDA against r²SCAN+rVV10": {"on_each_member's_sign": {"agree": 2, "disagree": 0}, "on_each_pair's_order": {"agree": 0, "disagree": 0, "too_close_to_tell": 1}, "mean_difference": 0.0855, "mean_absolute_difference_as_percent_of_the_mean_size": 62.4, "mean_absolute_difference_in_changes_between_members_as_percent_of_their_mean_size": 78.1}}}]}